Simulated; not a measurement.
{"material": "amorphous Sr₀.₆Ti₀.₄O₁.₀₂N₀.₂₅ on 4H-SiC", "family": "amorphous insulators on GaN and silicon carbide", "design": {"channel": "4H-SiC", "host": "Sr", "guest": "Ti", "share": 0.4, "nitrogen": 0.2}, "what": "one periodic stack of amorphous Sr₀.₆Ti₀.₄O₁.₀₂N₀.₂₅ and 4H-SiC(0001), with two interfaces", "formula": "Sr27Ti18C120H24N14O54Si120", "method": "Quenched from the melt with the learned potential PET-MAD, and partly relaxed in r²SCAN with the channel's inner planes held. The barriers use this stack's line-up, HSE06 edges for the channel, and dielectric-dependent PBE0 edges for the vibrating glass. The channel is two mirrored halves, whose backs are capped with hydrogen and face each other across a gap.", "check_against_measurements": {"summary": "Barriers for holes were compared with 18 photoemission values from three groups, mostly of simple oxides on GaN. A change of insulator within one group's values was 0.63 eV off, against 1.03 eV for predicting no change, but among the metal oxides alone it was hardly better than predicting no change. Barriers for electrons failed the same check (1.6 eV off, no better than no change), and oxynitrides, the interface's own dipole and the other properties are unchecked.", "properties": {"barrier for holes": {"bar": "missed, with an error in a change of 0.63 eV, where 0.5 was allowed and predicting no change gives 1.03", "least_change_taken_as_resolved": "0.65 eV"}}, "failed": {"barrier for electrons": "an error in a change of 1.63 eV, against a bar of 0.50 and 1.60 for predicting no change"}}, "known_limit": "Against 12 measured cases on GaN and SiC, ten of this method's conduction edges were within about 0.8 eV, as often high as low. MgO's was about 3 eV too low, and that of an oxide of Al and Ti 1.5 eV too high. So a change in the barrier for electrons between insulators was no better than predicting none.", "caveats": ["By our own rule, a cell is partly crystallised if its cations' strongest Bragg peak is over half a perfect crystal's. Glassy ones have 0.15 to 0.4 of it, and some lie between.", "The hybrid's gaps of these glasses can miss those of real films by about 2 eV either way. Silica's is 9.9 eV against a measured 8.9 (Afanas'ev and Stesmans, 2000), and MgO's barriers on GaN are 2.3 eV for holes and 0.1 for electrons, against a measured 1.2 and 2.8 (Supardan and colleagues, 2019)."], "quench_ps": 13.8, "partly_crystallised": false, "strongest_bragg_peak_of_the_cations": 0.255, "barriers_ev": {"electrons": 0.44, "holes": 1.148}, "r2scan_gap_at_one_k_point_ev": 0.978, "largest_force_left_ev_angstrom": 0.602, "structure_from_learned_potential": {"lattice_angstrom": [[9.228, 5.328, 0.0], [-9.228, 5.328, 0.0], [0.0, 0.0, 48.362]], "sites_fractional": [["Si", 0.9995, 0.4976, 0.5675], ["Si", 0.1655, 0.8354, 0.5668], ["Si", 0.9967, 0.0003, 0.5676], ["Si", 0.1692, 0.3374, 0.5666], ["Si", 0.3319, 0.6741, 0.5669], ["Si", 0.3322, 0.1654, 0.5646], ["Si", 0.504, 0.5043, 0.566], ["Si", 0.6605, 0.8326, 0.5678], ["Si", 0.4995, 0.004, 0.5676], ["Si", 0.6652, 0.3394, 0.5667], ["Si", 0.8359, 0.6696, 0.5667], ["Si", 0.8352, 0.1697, 0.5684], ["C", 0.1632, 0.6668, 0.554], ["C", 0.3324, 0.9997, 0.5532], ["C", 0.165, 0.1681, 0.5537], ["C", 0.3354, 0.5063, 0.5543], ["C", 0.4981, 0.837, 0.5536], ["C", 0.4983, 0.3347, 0.5527], ["C", 0.6693, 0.6699, 0.5537], ["C", 0.8299, 0.0012, 0.5548], ["C", 0.6683, 0.1709, 0.5552], ["C", 0.8353, 0.5023, 0.5539], ["C", 0.0003, 0.8357, 0.554], ["C", 0.0006, 0.3333, 0.554], ["Si", 0.1659, 0.6666, 0.5148], ["Si", 0.3332, 0.9995, 0.5144], ["Si", 0.1659, 0.1668, 0.5146], ["Si", 0.3337, 0.5014, 0.5148], ["Si", 0.4997, 0.834, 0.5148], ["Si", 0.4998, 0.3336, 0.5142], ["Si", 0.6673, 0.6674, 0.5147], ["Si", 0.8324, 0.0004, 0.5153], ["Si", 0.6671, 0.1671, 0.5153], ["Si", 0.834, 0.5005, 0.5148], ["Si", 0.9999, 0.8336, 0.5148], ["Si", 0.9998, 0.3329, 0.5148], ["C", 0.1667, 0.5, 0.5017], ["C", 0.3333, 0.8333, 0.5017], ["C", 0.1667, 1.0, 0.5017], ["C", 0.3333, 0.3333, 0.5017], ["C", 0.5, 0.6667, 0.5017], ["C", 0.5, 0.1667, 0.5017], ["C", 0.6667, 0.5, 0.5017], ["C", 0.8333, 0.8333, 0.5017], ["C", 0.6667, 1.0, 0.5017], ["C", 0.8333, 0.3333, 0.5017], ["C", 0.0, 0.6667, 0.5017], ["C", 0.0, 0.1667, 0.5017], ["Si", 0.1667, 0.5, 0.4625], ["Si", 0.3333, 0.8333, 0.4625], ["Si", 0.1667, 1.0, 0.4625], ["Si", 0.3333, 0.3333, 0.4625], ["Si", 0.5, 0.6667, 0.4625], ["Si", 0.5, 0.1667, 0.4625], ["Si", 0.6667, 0.5, 0.4625], ["Si", 0.8333, 0.8333, 0.4625], ["Si", 0.6667, 1.0, 0.4625], ["Si", 0.8333, 0.3333, 0.4625], ["Si", 0.0, 0.6667, 0.4625], ["Si", 0.0, 0.1667, 0.4625], ["C", 0.1667, 0.6667, 0.4495], ["C", 0.3333, 0.0, 0.4495], ["C", 0.1667, 0.1667, 0.4495], ["C", 0.3333, 0.5, 0.4495], ["C", 0.5, 0.8333, 0.4495], ["C", 0.5, 0.3333, 0.4495], ["C", 0.6667, 0.6667, 0.4495], ["C", 0.8333, 0.0, 0.4495], ["C", 0.6667, 0.1667, 0.4495], ["C", 0.8333, 0.5, 0.4495], ["C", 0.0, 0.8333, 0.4495], ["C", 0.0, 0.3333, 0.4495], ["Si", 0.1667, 0.6667, 0.4105], ["Si", 0.3333, 0.0, 0.4105], ["Si", 0.1667, 0.1667, 0.4105], ["Si", 0.3333, 0.5, 0.4105], ["Si", 0.5, 0.8333, 0.4105], ["Si", 0.5, 0.3333, 0.4105], ["Si", 0.6667, 0.6667, 0.4105], ["Si", 0.8333, 0.0, 0.4105], ["Si", 0.6667, 0.1667, 0.4105], ["Si", 0.8333, 0.5, 0.4105], ["Si", 0.0, 0.8333, 0.4105], ["Si", 0.0, 0.3333, 0.4105], ["C", 1.0, 0.5, 0.3976], ["C", 0.1667, 0.8333, 0.3976], ["C", 0.0, 0.0, 0.3976], ["C", 0.1667, 0.3333, 0.3976], ["C", 0.3333, 0.6667, 0.3976], ["C", 0.3333, 0.1667, 0.3976], ["C", 0.5, 0.5, 0.3976], ["C", 0.6667, 0.8333, 0.3976], ["C", 0.5, 1.0, 0.3976], ["C", 0.6667, 0.3333, 0.3976], ["C", 0.8333, 0.6667, 0.3976], ["C", 0.8333, 0.1667, 0.3976], ["Si", 1.0, 0.5, 0.3584], ["Si", 0.1667, 0.8333, 0.3584], ["Si", 0.0, 0.0, 0.3584], ["Si", 0.1667, 0.3333, 0.3584], ["Si", 0.3333, 0.6667, 0.3584], ["Si", 0.3333, 0.1667, 0.3584], ["Si", 0.5, 0.5, 0.3584], ["Si", 0.6667, 0.8333, 0.3584], ["Si", 0.5, 1.0, 0.3584], ["Si", 0.6667, 0.3333, 0.3584], ["Si", 0.8333, 0.6667, 0.3584], ["Si", 0.8333, 0.1667, 0.3584], ["C", 0.1667, 0.6667, 0.3454], ["C", 0.3333, 0.0, 0.3454], ["C", 0.1667, 0.1667, 0.3454], ["C", 0.3333, 0.5, 0.3454], ["C", 0.5, 0.8333, 0.3454], ["C", 0.5, 0.3333, 0.3454], ["C", 0.6667, 0.6667, 0.3454], ["C", 0.8333, 0.0, 0.3454], ["C", 0.6667, 0.1667, 0.3454], ["C", 0.8333, 0.5, 0.3454], ["C", 0.0, 0.8333, 0.3454], ["C", 0.0, 0.3333, 0.3454], ["H", 0.1667, 0.6667, 0.3232], ["H", 0.3333, 0.0, 0.3232], ["H", 0.1667, 0.1667, 0.3232], ["H", 0.3333, 0.5, 0.3232], ["H", 0.5, 0.8333, 0.3232], ["H", 0.5, 0.3333, 0.3232], ["H", 0.6667, 0.6667, 0.3232], ["H", 0.8333, 0.0, 0.3232], ["H", 0.6667, 0.1667, 0.3232], ["H", 0.8333, 0.5, 0.3232], ["H", 0.0, 0.8333, 0.3232], ["H", 0.0, 0.3333, 0.3232], ["Si", 0.9969, 0.5017, 0.0057], ["Si", 0.1809, 0.8762, 0.9969], ["Si", 0.9998, 0.0132, 0.9981], ["Si", 0.1651, 0.3455, 0.9991], ["Si", 0.3376, 0.6712, 0.0059], ["Si", 0.3223, 0.1437, 0.0004], ["Si", 0.4928, 0.4905, 0.9997], ["Si", 0.668, 0.8312, 0.9975], ["Si", 0.506, 0.0026, 0.9993], ["Si", 0.6585, 0.3272, 0.9986], ["Si", 0.8365, 0.6741, 0.997], ["Si", 0.8298, 0.1662, 0.9999], ["C", 0.1678, 0.6762, 0.0057], ["C", 0.3439, 0.9988, 0.0164], ["C", 0.1687, 0.1758, 0.0122], ["C", 0.3328, 0.5036, 0.0139], ["C", 0.5038, 0.8356, 0.0129], ["C", 0.4936, 0.3248, 0.0125], ["C", 0.6648, 0.6626, 0.0117], ["C", 0.8303, 0.0009, 0.0128], ["C", 0.6675, 0.1688, 0.0135], ["C", 0.8296, 0.5018, 0.0113], ["C", 0.0017, 0.8422, 0.0113], ["C", 0.9977, 0.3357, 0.0138], ["Si", 0.167, 0.6691, 0.0525], ["Si", 0.3351, 0.0004, 0.0534], ["Si", 0.1672, 0.1685, 0.0513], ["Si", 0.3342, 0.5002, 0.0528], ["Si", 0.5019, 0.8343, 0.0523], ["Si", 0.4985, 0.3307, 0.0516], ["Si", 0.6671, 0.6665, 0.051], ["Si", 0.8327, 0.9995, 0.0515], ["Si", 0.6659, 0.1667, 0.0519], ["Si", 0.8313, 0.4995, 0.0518], ["Si", 0.0005, 0.8361, 0.0508], ["Si", 0.9987, 0.3321, 0.0527], ["C", 0.1667, 0.5, 0.065], ["C", 0.3333, 0.8333, 0.065], ["C", 0.1667, 1.0, 0.065], ["C", 0.3333, 0.3333, 0.065], ["C", 0.5, 0.6667, 0.065], ["C", 0.5, 0.1667, 0.065], ["C", 0.6667, 0.5, 0.065], ["C", 0.8333, 0.8333, 0.065], ["C", 0.6667, 1.0, 0.065], ["C", 0.8333, 0.3333, 0.065], ["C", 0.0, 0.6667, 0.065], ["C", 0.0, 0.1667, 0.065], ["Si", 0.1667, 0.5, 0.1041], ["Si", 0.3333, 0.8333, 0.1041], ["Si", 0.1667, 1.0, 0.1041], ["Si", 0.3333, 0.3333, 0.1041], ["Si", 0.5, 0.6667, 0.1041], ["Si", 0.5, 0.1667, 0.1041], ["Si", 0.6667, 0.5, 0.1041], ["Si", 0.8333, 0.8333, 0.1041], ["Si", 0.6667, 1.0, 0.1041], ["Si", 0.8333, 0.3333, 0.1041], ["Si", 0.0, 0.6667, 0.1041], ["Si", 0.0, 0.1667, 0.1041], ["C", 0.1667, 0.6667, 0.1172], ["C", 0.3333, 0.0, 0.1172], ["C", 0.1667, 0.1667, 0.1172], ["C", 0.3333, 0.5, 0.1172], ["C", 0.5, 0.8333, 0.1172], ["C", 0.5, 0.3333, 0.1172], ["C", 0.6667, 0.6667, 0.1172], ["C", 0.8333, 0.0, 0.1172], ["C", 0.6667, 0.1667, 0.1172], ["C", 0.8333, 0.5, 0.1172], ["C", 0.0, 0.8333, 0.1172], ["C", 0.0, 0.3333, 0.1172], ["Si", 0.1667, 0.6667, 0.1562], ["Si", 0.3333, 0.0, 0.1562], ["Si", 0.1667, 0.1667, 0.1562], ["Si", 0.3333, 0.5, 0.1562], ["Si", 0.5, 0.8333, 0.1562], ["Si", 0.5, 0.3333, 0.1562], ["Si", 0.6667, 0.6667, 0.1562], ["Si", 0.8333, 0.0, 0.1562], ["Si", 0.6667, 0.1667, 0.1562], ["Si", 0.8333, 0.5, 0.1562], ["Si", 0.0, 0.8333, 0.1562], ["Si", 0.0, 0.3333, 0.1562], ["C", 1.0, 0.5, 0.1691], ["C", 0.1667, 0.8333, 0.1691], ["C", 0.0, 0.0, 0.1691], ["C", 0.1667, 0.3333, 0.1691], ["C", 0.3333, 0.6667, 0.1691], ["C", 0.3333, 0.1667, 0.1691], ["C", 0.5, 0.5, 0.1691], ["C", 0.6667, 0.8333, 0.1691], ["C", 0.5, 1.0, 0.1691], ["C", 0.6667, 0.3333, 0.1691], ["C", 0.8333, 0.6667, 0.1691], ["C", 0.8333, 0.1667, 0.1691], ["Si", 1.0, 0.5, 0.2083], ["Si", 0.1667, 0.8333, 0.2083], ["Si", 0.0, 0.0, 0.2083], ["Si", 0.1667, 0.3333, 0.2083], ["Si", 0.3333, 0.6667, 0.2083], ["Si", 0.3333, 0.1667, 0.2083], ["Si", 0.5, 0.5, 0.2083], ["Si", 0.6667, 0.8333, 0.2083], ["Si", 0.5, 1.0, 0.2083], ["Si", 0.6667, 0.3333, 0.2083], ["Si", 0.8333, 0.6667, 0.2083], ["Si", 0.8333, 0.1667, 0.2083], ["C", 0.1667, 0.6667, 0.2213], ["C", 0.3333, 0.0, 0.2213], ["C", 0.1667, 0.1667, 0.2213], ["C", 0.3333, 0.5, 0.2213], ["C", 0.5, 0.8333, 0.2213], ["C", 0.5, 0.3333, 0.2213], ["C", 0.6667, 0.6667, 0.2213], ["C", 0.8333, 0.0, 0.2213], ["C", 0.6667, 0.1667, 0.2213], ["C", 0.8333, 0.5, 0.2213], ["C", 0.0, 0.8333, 0.2213], ["C", 0.0, 0.3333, 0.2213], ["H", 0.1667, 0.6667, 0.2434], ["H", 0.3333, 0.0, 0.2434], ["H", 0.1667, 0.1667, 0.2434], ["H", 0.3333, 0.5, 0.2434], ["H", 0.5, 0.8333, 0.2434], ["H", 0.5, 0.3333, 0.2434], ["H", 0.6667, 0.6667, 0.2434], ["H", 0.8333, 0.0, 0.2434], ["H", 0.6667, 0.1667, 0.2434], ["H", 0.8333, 0.5, 0.2434], ["H", 0.0, 0.8333, 0.2434], ["H", 0.0, 0.3333, 0.2434], ["O", 0.3747, 0.4183, 0.9035], ["Sr", 0.6225, 0.6, 0.9363], ["Ti", 0.0986, 0.7564, 0.8787], ["O", 0.3532, 0.3169, 0.6496], ["Sr", 0.7979, 0.8858, 0.8624], ["O", 0.5885, 0.636, 0.8584], ["O", 0.456, 0.456, 0.9676], ["Sr", 0.667, 0.2075, 0.6328], ["O", 0.6387, 0.8177, 0.6007], ["O", 0.4333, 0.8364, 0.6556], ["O", 0.3537, 0.1184, 0.885], ["O", 0.6093, 0.1834, 0.7891], ["Sr", 0.3454, 0.2826, 0.6975], ["Ti", 0.0276, 0.3348, 0.6235], ["Ti", 0.1961, 0.3165, 0.8859], ["N", 0.0529, 0.4402, 0.658], ["O", 0.2899, 0.808, 0.8728], ["Sr", 0.8424, 0.2749, 0.7609], ["O", 0.6422, 0.6839, 0.7491], ["N", 0.1838, 0.3488, 0.6031], ["O", 0.3064, 0.0646, 0.8278], ["O", 0.0031, 0.0442, 0.9658], ["Sr", 0.3181, 0.2957, 0.8018], ["Ti", 0.7238, 0.2222, 0.9417], ["O", 0.0485, 0.8797, 0.7892], ["Ti", 0.0747, 0.8602, 0.6984], ["O", 0.0512, 0.6767, 0.7016], ["Sr", 0.4924, 0.0356, 0.8594], ["N", 0.5096, 0.4978, 0.6018], ["O", 0.7322, 0.96, 0.6845], ["O", 0.3241, 0.6956, 0.601], ["Sr", 0.1172, 0.546, 0.9351], ["N", 0.722, 0.8132, 0.812], ["O", 0.3921, 0.5852, 0.8072], ["N", 0.1516, 0.3427, 0.7078], ["Ti", 0.6877, 0.5395, 0.624], ["O", 0.0912, 0.762, 0.9163], ["O", 0.1603, 0.3819, 0.9669], ["O", 0.094, 0.14, 0.9022], ["Ti", 0.3971, 0.9601, 0.6808], ["Sr", 0.4636, 0.125, 0.7482], ["O", 0.4016, 0.7582, 0.9291], ["N", 0.6357, 0.084, 0.9134], ["O", 0.6693, 0.2827, 0.8472], ["N", 0.2186, 0.5669, 0.7504], ["O", 0.4508, 0.8931, 0.711], ["Sr", 0.3474, 0.961, 0.9273], ["Sr", 0.9478, 0.8881, 0.9298], ["O", 0.7587, 0.4615, 0.6488], ["Sr", 0.1492, 0.0429, 0.6369], ["O", 0.6981, 0.4026, 0.7458], ["Sr", 0.8593, 0.9157, 0.7682], ["Sr", 0.4015, 0.6604, 0.8841], ["Ti", 0.5974, 0.8926, 0.9337], ["O", 0.6724, 0.6621, 0.6483], ["O", 0.5194, 0.0035, 0.966], ["Ti", 0.673, 0.0464, 0.7066], ["Ti", 0.3482, 0.3316, 0.6137], ["O", 0.1709, 0.8373, 0.6011], ["Sr", 0.1367, 0.4979, 0.8105], ["Sr", 0.0615, 0.6935, 0.7555], ["N", 0.2445, 0.0175, 0.971], ["Sr", 0.4523, 0.6418, 0.6344], ["N", 0.6017, 0.4629, 0.812], ["Sr", 0.2408, 0.6166, 0.6985], ["Sr", 0.4654, 0.7686, 0.7674], ["O", 0.1322, 0.4476, 0.8875], ["Sr", 0.0144, 0.6487, 0.6377], ["Ti", 0.5753, 0.6311, 0.8197], ["O", 0.0777, 0.2791, 0.7753], ["O", 0.3295, 0.1645, 0.5989], ["Ti", 0.0041, 0.2837, 0.6823], ["N", 0.6609, 0.8259, 0.9631], ["O", 0.8496, 0.185, 0.6034], ["O", 0.9686, 0.8501, 0.7276], ["O", 0.314, 0.9074, 0.7714], ["N", 0.0398, 0.8899, 0.8643], ["O", 0.991, 0.9928, 0.6007], ["Sr", 0.8077, 0.933, 0.6351], ["O", 0.6968, 0.0211, 0.743], ["O", 0.8398, 0.6648, 0.6014], ["Ti", 0.3439, 0.8615, 0.6209], ["O", 0.8297, 0.1798, 0.9667], ["O", 0.6772, 0.822, 0.9069], ["O", 0.2453, 0.8987, 0.6536], ["O", 0.8817, 0.4493, 0.7997], ["Ti", 0.5783, 0.4887, 0.7444], ["Sr", 0.7321, 0.7464, 0.6984], ["N", 0.4874, 0.0063, 0.6031], ["O", 0.8348, 0.2433, 0.7044], ["Ti", 0.2181, 0.9067, 0.8025], ["O", 0.5832, 0.4883, 0.7059], ["O", 0.9566, 0.5859, 0.8649], ["N", 0.2255, 0.2618, 0.851], ["O", 0.6445, 0.3137, 0.9651], ["O", 0.9982, 0.178, 0.6508], ["O", 0.1549, 0.7288, 0.8145], ["O", 0.6618, 0.3596, 0.5998], ["Sr", 0.519, 0.3829, 0.8662], ["O", 0.2711, 0.0154, 0.7026], ["Ti", 0.6865, 0.3434, 0.8105], ["Sr", 0.9006, 0.6786, 0.8235], ["Sr", 0.2457, 0.238, 0.945], ["O", 0.9699, 0.8612, 0.6694], ["O", 0.5643, 0.134, 0.6825], ["Ti", 0.2047, 0.388, 0.7468], ["Ti", 0.2052, 0.0766, 0.8612], ["Sr", 0.871, 0.3454, 0.8791], ["N", 0.3786, 0.3578, 0.7503], ["Sr", 0.7818, 0.4388, 0.697], ["O", 0.8424, 0.6766, 0.9638], ["O", 0.0026, 0.4812, 0.6016], ["O", 0.863, 0.3847, 0.9257]]}, "structure_after_r2scan": {"lattice_angstrom": [[9.228, 5.328, 0.0], [-9.228, 5.328, 0.0], [0.0, 0.0, 48.362]], "sites_fractional": [["Si", 0.998, 0.4925, 0.5677], ["Si", 0.1636, 0.8319, 0.5666], ["Si", 0.9974, 0.9977, 0.5668], ["Si", 0.1665, 0.333, 0.5663], ["Si", 0.3303, 0.67, 0.5668], ["Si", 0.3318, 0.1634, 0.5647], ["Si", 0.5021, 0.5002, 0.5658], ["Si", 0.6605, 0.8293, 0.5674], ["Si", 0.4993, 0.9974, 0.5664], ["Si", 0.6635, 0.3344, 0.5664], ["Si", 0.8344, 0.6652, 0.5668], ["Si", 0.8322, 0.1645, 0.5679], ["C", 0.1615, 0.6636, 0.5542], ["C", 0.3314, 0.9968, 0.5534], ["C", 0.165, 0.1654, 0.5533], ["C", 0.3336, 0.5025, 0.5543], ["C", 0.4976, 0.8317, 0.553], ["C", 0.4977, 0.3317, 0.5525], ["C", 0.6685, 0.6665, 0.5538], ["C", 0.8296, 0.9978, 0.5545], ["C", 0.6667, 0.1672, 0.5547], ["C", 0.8341, 0.4986, 0.5542], ["C", 0.9988, 0.8317, 0.5538], ["C", 0.9983, 0.3292, 0.5538], ["Si", 0.1653, 0.6659, 0.5149], ["Si", 0.3328, 0.9991, 0.5144], ["Si", 0.166, 0.1665, 0.5145], ["Si", 0.3335, 0.5008, 0.5148], ["Si", 0.4996, 0.8329, 0.5145], ["Si", 0.4997, 0.3332, 0.5141], ["Si", 0.6672, 0.6667, 0.5147], ["Si", 0.8324, 0.9998, 0.5152], ["Si", 0.6669, 0.1666, 0.5151], ["Si", 0.8339, 0.5, 0.5149], ["Si", 0.9996, 0.8326, 0.5147], ["Si", 0.9995, 0.3322, 0.5147], ["C", 0.1667, 0.5, 0.5017], ["C", 0.3333, 0.8333, 0.5017], ["C", 0.1667, 1.0, 0.5017], ["C", 0.3333, 0.3333, 0.5017], ["C", 0.5, 0.6667, 0.5017], ["C", 0.5, 0.1667, 0.5017], ["C", 0.6667, 0.5, 0.5017], ["C", 0.8333, 0.8333, 0.5017], ["C", 0.6667, 1.0, 0.5017], ["C", 0.8333, 0.3333, 0.5017], ["C", 0.0, 0.6667, 0.5017], ["C", 0.0, 0.1667, 0.5017], ["Si", 0.1667, 0.5, 0.4625], ["Si", 0.3333, 0.8333, 0.4625], ["Si", 0.1667, 1.0, 0.4625], ["Si", 0.3333, 0.3333, 0.4625], ["Si", 0.5, 0.6667, 0.4625], ["Si", 0.5, 0.1667, 0.4625], ["Si", 0.6667, 0.5, 0.4625], ["Si", 0.8333, 0.8333, 0.4625], ["Si", 0.6667, 1.0, 0.4625], ["Si", 0.8333, 0.3333, 0.4625], ["Si", 0.0, 0.6667, 0.4625], ["Si", 0.0, 0.1667, 0.4625], ["C", 0.1667, 0.6667, 0.4495], ["C", 0.3333, 0.0, 0.4495], ["C", 0.1667, 0.1667, 0.4495], ["C", 0.3333, 0.5, 0.4495], ["C", 0.5, 0.8333, 0.4495], ["C", 0.5, 0.3333, 0.4495], ["C", 0.6667, 0.6667, 0.4495], ["C", 0.8333, 0.0, 0.4495], ["C", 0.6667, 0.1667, 0.4495], ["C", 0.8333, 0.5, 0.4495], ["C", 0.0, 0.8333, 0.4495], ["C", 0.0, 0.3333, 0.4495], ["Si", 0.1667, 0.6667, 0.4105], ["Si", 0.3333, 0.0, 0.4105], ["Si", 0.1667, 0.1667, 0.4105], ["Si", 0.3333, 0.5, 0.4105], ["Si", 0.5, 0.8333, 0.4105], ["Si", 0.5, 0.3333, 0.4105], ["Si", 0.6667, 0.6667, 0.4105], ["Si", 0.8333, 0.0, 0.4105], ["Si", 0.6667, 0.1667, 0.4105], ["Si", 0.8333, 0.5, 0.4105], ["Si", 0.0, 0.8333, 0.4105], ["Si", 0.0, 0.3333, 0.4105], ["C", 1.0, 0.5, 0.3976], ["C", 0.1667, 0.8333, 0.3976], ["C", 0.0, 0.0, 0.3976], ["C", 0.1667, 0.3333, 0.3976], ["C", 0.3333, 0.6667, 0.3976], ["C", 0.3333, 0.1667, 0.3976], ["C", 0.5, 0.5, 0.3976], ["C", 0.6667, 0.8333, 0.3976], ["C", 0.5, 1.0, 0.3976], ["C", 0.6667, 0.3333, 0.3976], ["C", 0.8333, 0.6667, 0.3976], ["C", 0.8333, 0.1667, 0.3976], ["Si", 1.0, 0.5, 0.3584], ["Si", 0.1667, 0.8333, 0.3584], ["Si", 0.0, 0.0, 0.3584], ["Si", 0.1667, 0.3333, 0.3584], ["Si", 0.3333, 0.6667, 0.3584], ["Si", 0.3333, 0.1667, 0.3584], ["Si", 0.5, 0.5, 0.3584], ["Si", 0.6667, 0.8333, 0.3584], ["Si", 0.5, 1.0, 0.3584], ["Si", 0.6667, 0.3333, 0.3584], ["Si", 0.8333, 0.6667, 0.3584], ["Si", 0.8333, 0.1667, 0.3584], ["C", 0.1667, 0.6667, 0.3454], ["C", 0.3333, 0.0, 0.3454], ["C", 0.1667, 0.1667, 0.3454], ["C", 0.3333, 0.5, 0.3454], ["C", 0.5, 0.8333, 0.3454], ["C", 0.5, 0.3333, 0.3454], ["C", 0.6667, 0.6667, 0.3454], ["C", 0.8333, 0.0, 0.3454], ["C", 0.6667, 0.1667, 0.3454], ["C", 0.8333, 0.5, 0.3454], ["C", 0.0, 0.8333, 0.3454], ["C", 0.0, 0.3333, 0.3454], ["H", 0.1667, 0.6667, 0.3232], ["H", 0.3333, 0.0, 0.3232], ["H", 0.1667, 0.1667, 0.3232], ["H", 0.3333, 0.5, 0.3232], ["H", 0.5, 0.8333, 0.3232], ["H", 0.5, 0.3333, 0.3232], ["H", 0.6667, 0.6667, 0.3232], ["H", 0.8333, 0.0, 0.3232], ["H", 0.6667, 0.1667, 0.3232], ["H", 0.8333, 0.5, 0.3232], ["H", 0.0, 0.8333, 0.3232], ["H", 0.0, 0.3333, 0.3232], ["Si", 0.9976, 0.5029, 0.0063], ["Si", 0.1791, 0.8721, 0.9973], ["Si", 0.9978, 0.0113, 0.9984], ["Si", 0.1648, 0.3449, 0.9991], ["Si", 0.3375, 0.6713, 0.0045], ["Si", 0.3213, 0.1416, 0.0004], ["Si", 0.4929, 0.4919, 0.9989], ["Si", 0.6705, 0.8326, 0.9971], ["Si", 0.5055, 0.0053, 0.9996], ["Si", 0.6576, 0.3274, 0.9986], ["Si", 0.8367, 0.671, 0.9982], ["Si", 0.8312, 0.1697, 0.9997], ["C", 0.1676, 0.6773, 0.0047], ["C", 0.3431, 0.9979, 0.0167], ["C", 0.1683, 0.1747, 0.012], ["C", 0.3325, 0.5042, 0.0136], ["C", 0.5034, 0.836, 0.012], ["C", 0.4922, 0.3252, 0.0123], ["C", 0.665, 0.6628, 0.0116], ["C", 0.8304, 0.0031, 0.0127], ["C", 0.6681, 0.17, 0.0135], ["C", 0.8296, 0.5002, 0.0122], ["C", 0.0007, 0.8408, 0.0117], ["C", 0.9988, 0.3368, 0.014], ["Si", 0.167, 0.6686, 0.0537], ["Si", 0.3351, 0.0007, 0.0535], ["Si", 0.1675, 0.1687, 0.0512], ["Si", 0.3348, 0.5005, 0.0524], ["Si", 0.502, 0.8339, 0.0518], ["Si", 0.4981, 0.3306, 0.0513], ["Si", 0.667, 0.6664, 0.0508], ["Si", 0.8324, 0.9998, 0.0513], ["Si", 0.666, 0.1667, 0.0518], ["Si", 0.8307, 0.4983, 0.0521], ["Si", 0.0004, 0.8362, 0.0509], ["Si", 0.9983, 0.3317, 0.0528], ["C", 0.1667, 0.5, 0.065], ["C", 0.3333, 0.8333, 0.065], ["C", 0.1667, 1.0, 0.065], ["C", 0.3333, 0.3333, 0.065], ["C", 0.5, 0.6667, 0.065], ["C", 0.5, 0.1667, 0.065], ["C", 0.6667, 0.5, 0.065], ["C", 0.8333, 0.8333, 0.065], ["C", 0.6667, 1.0, 0.065], ["C", 0.8333, 0.3333, 0.065], ["C", 0.0, 0.6667, 0.065], ["C", 0.0, 0.1667, 0.065], ["Si", 0.1667, 0.5, 0.1041], ["Si", 0.3333, 0.8333, 0.1041], ["Si", 0.1667, 1.0, 0.1041], ["Si", 0.3333, 0.3333, 0.1041], ["Si", 0.5, 0.6667, 0.1041], ["Si", 0.5, 0.1667, 0.1041], ["Si", 0.6667, 0.5, 0.1041], ["Si", 0.8333, 0.8333, 0.1041], ["Si", 0.6667, 1.0, 0.1041], ["Si", 0.8333, 0.3333, 0.1041], ["Si", 0.0, 0.6667, 0.1041], ["Si", 0.0, 0.1667, 0.1041], ["C", 0.1667, 0.6667, 0.1172], ["C", 0.3333, 0.0, 0.1172], ["C", 0.1667, 0.1667, 0.1172], ["C", 0.3333, 0.5, 0.1172], ["C", 0.5, 0.8333, 0.1172], ["C", 0.5, 0.3333, 0.1172], ["C", 0.6667, 0.6667, 0.1172], ["C", 0.8333, 0.0, 0.1172], ["C", 0.6667, 0.1667, 0.1172], ["C", 0.8333, 0.5, 0.1172], ["C", 0.0, 0.8333, 0.1172], ["C", 0.0, 0.3333, 0.1172], ["Si", 0.1667, 0.6667, 0.1562], ["Si", 0.3333, 0.0, 0.1562], ["Si", 0.1667, 0.1667, 0.1562], ["Si", 0.3333, 0.5, 0.1562], ["Si", 0.5, 0.8333, 0.1562], ["Si", 0.5, 0.3333, 0.1562], ["Si", 0.6667, 0.6667, 0.1562], ["Si", 0.8333, 0.0, 0.1562], ["Si", 0.6667, 0.1667, 0.1562], ["Si", 0.8333, 0.5, 0.1562], ["Si", 0.0, 0.8333, 0.1562], ["Si", 0.0, 0.3333, 0.1562], ["C", 1.0, 0.5, 0.1691], ["C", 0.1667, 0.8333, 0.1691], ["C", 0.0, 0.0, 0.1691], ["C", 0.1667, 0.3333, 0.1691], ["C", 0.3333, 0.6667, 0.1691], ["C", 0.3333, 0.1667, 0.1691], ["C", 0.5, 0.5, 0.1691], ["C", 0.6667, 0.8333, 0.1691], ["C", 0.5, 1.0, 0.1691], ["C", 0.6667, 0.3333, 0.1691], ["C", 0.8333, 0.6667, 0.1691], ["C", 0.8333, 0.1667, 0.1691], ["Si", 1.0, 0.5, 0.2083], ["Si", 0.1667, 0.8333, 0.2083], ["Si", 0.0, 0.0, 0.2083], ["Si", 0.1667, 0.3333, 0.2083], ["Si", 0.3333, 0.6667, 0.2083], ["Si", 0.3333, 0.1667, 0.2083], ["Si", 0.5, 0.5, 0.2083], ["Si", 0.6667, 0.8333, 0.2083], ["Si", 0.5, 1.0, 0.2083], ["Si", 0.6667, 0.3333, 0.2083], ["Si", 0.8333, 0.6667, 0.2083], ["Si", 0.8333, 0.1667, 0.2083], ["C", 0.1667, 0.6667, 0.2213], ["C", 0.3333, 0.0, 0.2213], ["C", 0.1667, 0.1667, 0.2213], ["C", 0.3333, 0.5, 0.2213], ["C", 0.5, 0.8333, 0.2213], ["C", 0.5, 0.3333, 0.2213], ["C", 0.6667, 0.6667, 0.2213], ["C", 0.8333, 0.0, 0.2213], ["C", 0.6667, 0.1667, 0.2213], ["C", 0.8333, 0.5, 0.2213], ["C", 0.0, 0.8333, 0.2213], ["C", 0.0, 0.3333, 0.2213], ["H", 0.1667, 0.6667, 0.2434], ["H", 0.3333, 0.0, 0.2434], ["H", 0.1667, 0.1667, 0.2434], ["H", 0.3333, 0.5, 0.2434], ["H", 0.5, 0.8333, 0.2434], ["H", 0.5, 0.3333, 0.2434], ["H", 0.6667, 0.6667, 0.2434], ["H", 0.8333, 0.0, 0.2434], ["H", 0.6667, 0.1667, 0.2434], ["H", 0.8333, 0.5, 0.2434], ["H", 0.0, 0.8333, 0.2434], ["H", 0.0, 0.3333, 0.2434], ["O", 0.3626, 0.3518, 0.9016], ["Sr", 0.6425, 0.5349, 0.936], ["Ti", 0.0814, 0.7011, 0.88], ["O", 0.3525, 0.3254, 0.6503], ["Sr", 0.7879, 0.8183, 0.862], ["O", 0.565, 0.5707, 0.8586], ["O", 0.459, 0.4597, 0.9666], ["Sr", 0.6417, 0.1846, 0.6329], ["O", 0.6418, 0.8156, 0.6004], ["O", 0.335, 0.7629, 0.657], ["O", 0.344, 0.0577, 0.8812], ["O", 0.6058, 0.1372, 0.7845], ["Sr", 0.3577, 0.241, 0.6949], ["Ti", 0.0126, 0.3087, 0.6232], ["Ti", 0.1821, 0.2507, 0.8845], ["N", 0.0247, 0.395, 0.6594], ["O", 0.2685, 0.7391, 0.8749], ["Sr", 0.8426, 0.2146, 0.7595], ["O", 0.6336, 0.6301, 0.7467], ["N", 0.1753, 0.3377, 0.6027], ["O", 0.2963, 0.9986, 0.8236], ["O", 0.9993, 0.0396, 0.9661], ["Sr", 0.3237, 0.2385, 0.7997], ["Ti", 0.6934, 0.1809, 0.9424], ["O", 0.0312, 0.7947, 0.7866], ["Ti", 0.0649, 0.8142, 0.6998], ["O", 0.0456, 0.6342, 0.7016], ["Sr", 0.4737, 0.9598, 0.8592], ["N", 0.5062, 0.4923, 0.6017], ["O", 0.7087, 0.9004, 0.6806], ["O", 0.3202, 0.6885, 0.6006], ["Sr", 0.0597, 0.4857, 0.9344], ["N", 0.7185, 0.7445, 0.8125], ["O", 0.3891, 0.5144, 0.8042], ["N", 0.1559, 0.2923, 0.7052], ["Ti", 0.6843, 0.5225, 0.6233], ["O", 0.0722, 0.7203, 0.9174], ["O", 0.1567, 0.3754, 0.9668], ["O", 0.0804, 0.0891, 0.9039], ["Ti", 0.3892, 0.9286, 0.6812], ["Sr", 0.4483, 0.0504, 0.7465], ["O", 0.3979, 0.7286, 0.9301], ["N", 0.6329, 0.0378, 0.914], ["O", 0.6556, 0.2005, 0.8459], ["N", 0.2015, 0.4964, 0.7498], ["O", 0.4484, 0.8427, 0.7092], ["Sr", 0.3293, 0.9168, 0.9277], ["Sr", 0.935, 0.868, 0.9327], ["O", 0.7553, 0.4454, 0.6489], ["Sr", 0.1521, 0.0322, 0.6358], ["O", 0.7512, 0.407, 0.7454], ["Sr", 0.8523, 0.859, 0.769], ["Sr", 0.3837, 0.5923, 0.8887], ["Ti", 0.5957, 0.8487, 0.9308], ["O", 0.6664, 0.6412, 0.6481], ["O", 0.5183, 0.0162, 0.9661], ["Ti", 0.6636, 0.9888, 0.7059], ["Ti", 0.3421, 0.3303, 0.6145], ["O", 0.1684, 0.8348, 0.6017], ["Sr", 0.1343, 0.4278, 0.8088], ["Sr", 0.0175, 0.6035, 0.7548], ["N", 0.2394, 0.0088, 0.9711], ["Sr", 0.4616, 0.6515, 0.6334], ["N", 0.6034, 0.4016, 0.814], ["Sr", 0.2344, 0.5703, 0.6981], ["Sr", 0.4513, 0.6976, 0.7661], ["O", 0.1139, 0.3782, 0.8894], ["Sr", 0.0131, 0.6187, 0.6392], ["Ti", 0.5674, 0.5656, 0.8203], ["O", 0.0735, 0.2072, 0.7723], ["O", 0.3306, 0.166, 0.599], ["Ti", 0.0002, 0.237, 0.6815], ["N", 0.675, 0.8304, 0.9628], ["O", 0.8395, 0.1735, 0.603], ["O", 0.9487, 0.8059, 0.7263], ["O", 0.3058, 0.837, 0.7699], ["N", 0.0324, 0.8311, 0.8608], ["O", 0.9976, 0.9918, 0.5997], ["Sr", 0.8163, 0.8987, 0.6337], ["O", 0.6908, 0.9605, 0.742], ["O", 0.8365, 0.6584, 0.6017], ["Ti", 0.3372, 0.8607, 0.6198], ["O", 0.8379, 0.1966, 0.9663], ["O", 0.6666, 0.7594, 0.9068], ["O", 0.3466, 0.9976, 0.6488], ["O", 0.8781, 0.3777, 0.8013], ["Ti", 0.5904, 0.4425, 0.7429], ["Sr", 0.724, 0.695, 0.6969], ["N", 0.4911, 0.9881, 0.6018], ["O", 0.8357, 0.1842, 0.705], ["Ti", 0.2047, 0.8316, 0.8002], ["O", 0.5927, 0.4351, 0.705], ["O", 0.9373, 0.526, 0.8681], ["N", 0.2023, 0.1926, 0.8482], ["O", 0.6425, 0.3153, 0.9652], ["O", 0.9963, 0.1448, 0.6488], ["O", 0.153, 0.6602, 0.8144], ["O", 0.6584, 0.3493, 0.5997], ["Sr", 0.5199, 0.3221, 0.8673], ["O", 0.2627, 0.962, 0.7036], ["Ti", 0.6818, 0.2767, 0.8104], ["Sr", 0.8944, 0.61, 0.8238], ["Sr", 0.235, 0.2231, 0.946], ["O", 0.9908, 0.8235, 0.667], ["O", 0.5686, 0.0952, 0.6873], ["Ti", 0.2019, 0.325, 0.7447], ["Ti", 0.1986, 0.0143, 0.8561], ["Sr", 0.8524, 0.2765, 0.8791], ["N", 0.387, 0.3051, 0.7482], ["Sr", 0.7889, 0.3854, 0.6954], ["O", 0.8476, 0.6625, 0.9652], ["O", 0.9992, 0.4682, 0.6017], ["O", 0.8003, 0.3438, 0.9215]]}, "definitions": "The barrier for holes is the channel's valence edge less the insulator's, and that for electrons is the insulator's conduction edge less the channel's. By our own rule, the glass's valence edge passes over one filled level for every 20 anions, which in oxides usually puts it 0.2 to 0.7 eV under the highest, and with nitrogen can put it further. Its conduction edge passes over up to as many empty levels that are spread over fewer than ten atoms.", "run_times": ["r²SCAN and HSE06 on the channel's crystal (8 atoms): 8 s on 16 vCPUs (Intel Xeon).", "melt, quench and vibrations of the glass with PET-MAD, 6 runs (102 atoms): 1,226 to 2,129 s each on 4 vCPUs (AMD EPYC, Intel Xeon).", "r²SCAN relaxation of the glass in the DFT code, 6 runs (102 atoms): 245 to 1,221 s each on 16 vCPUs (Intel Xeon).", "levels of the glass in the DFT code, once with HSE06 and twice with dielectric-dependent PBE0, 6 runs (102 atoms): 461 to 1,799 s each on 16 vCPUs (Intel Xeon).", "melt and quench of the insulator on the channel with PET-MAD, 10 runs (281 atoms): 796 to 1,442 s each on 16 vCPUs (AMD EPYC, Intel Xeon).", "r²SCAN relaxation of the stack in the DFT code, 10 runs (377 atoms): 291 to 972 s each on 16 vCPUs (Intel Xeon)."]}